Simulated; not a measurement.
{"formula": "Cd2I3Br", "space_group": "Pmm2", "property": "band gap", "method": {"name": "HSE06, without phonons or spin–orbit coupling, but for the values that name the coupling", "program": "dft", "known_error": "In our tests on 31 oxides and halides of Zn, Cd, Ga, In, Ge, Sn or Sb, HSE06's gap was nearly always narrower than the measured one, by 0.55 eV on average."}, "notes": ["The change that spin–orbit coupling makes to the gap is from HSE06 made self-consistent with it."], "structure": {"cell": {"a": 4.312, "b": 4.38, "c": 12.226}, "sites": [["Cd", "1a", 0, 0, 0], ["Cd", "1d", 0.5, 0.5, 0.4797], ["I", "1b", 0, 0.5, 0.3345], ["I", "1b", 0, 0.5, 0.858], ["I", "1c", 0.5, 0, 0.6231], ["Br", "1c", 0.5, 0, 0.1242]], "relaxed_in": "r²SCAN+rVV10", "starting_structure": "a calculated one from the Open Quantum Materials Database"}, "values": {"band_gap_eV": 3.01, "gap_type": "direct", "valence_top_at": "Γ", "conduction_bottom_at": "Γ", "least_direct_gap_eV": 3.01, "band_gap_with_spin_orbit_eV": 2.73, "least_direct_gap_with_spin_orbit_eV": 2.73}, "ground_state": {"method": "r²SCAN+rVV10", "program": "dft", "energy_above_hull_meV_per_atom": 48, "band_gap_eV": 2.42, "band_gap_with_spin_orbit_eV": 2.19, "magnetic_order": "none"}, "run_times": {"this_property": ["HSE06 single point with band energies (6 atoms, 36 k-points, bands at 5 k-points): 21 s on 16 vCPUs (Intel Xeon).", "HSE06 single point (6 atoms, 18 k-points): 11 s on 16 vCPUs (Intel Xeon).", "HSE06+SOC single point (6 atoms, 18 k-points): 45 s on 16 vCPUs (Intel Xeon).", "Together these used 21 vCPU-minutes."]}}